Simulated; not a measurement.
{"formula": "CsCaI2Cl", "space_group": "P4/mmm", "property": "refractive index and optical absorption", "method": {"name": "r²SCAN with spin–orbit coupling, by independent particles, with the shift that would give HSE06's gap without the coupling, and without excitons, local fields or phonons", "program": "dft", "known_error": "In our tests it missed 15 measured gaps of compounds of Tl, Pb or Bi by 0.4 eV on average, mostly too low, and eight refractive indices were 4% too high."}, "notes": ["Each transition is smeared by 0.1 eV, which limits how well an onset is placed.", "The onsets rest on HSE06's gap, which is too narrow in such halides, and leave out excitons, which lower a real edge and so take back part of that error. In our tests on five, that gap lay from 1.5 eV under the measured edge of absorption to 0.3 above it.", "The remaining notes are on the crystal's structure and ground state.", "The gap of a halide in r²SCAN+rVV10 is typically 25 to 35% too narrow, by our tests.", "With spin–orbit coupling a gap in r²SCAN+rVV10 is usually too narrow, so it needn't be nearer the real one than the gap without."], "values": {"refractive_index_at_long_wavelengths": 1.79, "electronic_permittivity": 3.2, "refractive_index_at_589_nm": 1.83, "refractive_index_at_589_nm_by_polarisation": {"across c": 1.85, "along c": 1.79}, "birefringence_at_long_wavelengths": 0.047, "birefringence_at_589_nm": 0.055, "abbe_number": 29, "onset_of_direct_absorption_at_1_per_μm_eV": 5.01, "onset_above_band_gap_eV": 0.2, "onset_of_direct_absorption_at_10_per_μm_eV": 5.62, "direct_absorption_at_589_nm_per_μm": 0, "efficiency_of_an_ideal_solar_cell_0.5_μm_thick_by_direct_absorption_percent": 0.0}, "structure": {"cell": {"a": 6.184, "c": 5.299}, "sites": [["Cs", "1a", 0, 0, 0], ["Ca", "1d", 0.5, 0.5, 0.5], ["I", "2e", 0, 0.5, 0.5], ["Cl", "1c", 0.5, 0.5, 0]], "relaxed_in": "r²SCAN+rVV10", "starting_structure": "a calculated one, made by putting other elements into a structure from the Materials Project or the Crystallography Open Database and relaxing it with the learned potential PET-OMat"}, "ground_state": {"method": "r²SCAN+rVV10", "program": "dft", "energy_above_hull_meV_per_atom": 28, "magnetic_order": "none"}, "notes_on_the_results": {"notes": ["Every transition is moved up by 0.64 eV, which without the coupling would make the least direct gap 5.28 eV, as in HSE06. The coupling narrows r²SCAN's least direct gap by 0.32 eV, to 4.32 eV, which the shift makes 4.96 eV. It narrows r²SCAN's band gap by 0.17 eV, and the same change turns the 4.99 eV in HSE06 into 4.82 eV.", "Some polarisation reaches 1 per μm at 4.98 eV, and at 5.63 eV all of them do, a spread of 0.65 eV. By axis, it is first reached at 4.98 eV across c and 5.63 eV along c.", "Up to 12 eV, the mean ε₂, smoothed by 0.1 eV, has peaks of 4.9 at 7.0 eV and 4.9 at 8.0 eV.", "Without the coupling, by the same functional and shift, absorption would reach 1 per μm at 5.28 eV, which is 0.29 eV above its band gap of 4.99 eV; the spread between polarisations would be 0.60 eV; the index at 589 nm would be 1.82; the Abbe number would be 29.4; a film's efficiency would be 0.0%.", "The remaining notes are on the crystal's structure and ground state.", "The crystal's relaxation began in space group I4/mcm with 10 atoms in the primitive cell, and ended within 0.03 Å of the higher symmetry of space group P4/mmm."]}, "run_times": {"this_property": ["r²SCAN single point, 2 runs (5 atoms): 9 s (48 k-points) and 12 s (180 k-points) on 4 vCPUs (Intel Xeon).", "r²SCAN single point with band energies, 2 runs (5 atoms, 48 k-points): 9 s (bands at 6 k-points) and 19 s (bands at 55 k-points) on 4 vCPUs (Intel Xeon).", "HSE06 single point with band energies (5 atoms, 36 k-points, bands at 3 k-points): 8 s on 16 vCPUs (AMD EPYC).", "r²SCAN+SOC single point with band energies (5 atoms, 48 k-points, with a search for the band edges over many further k-points): 10 s on 16 vCPUs (Intel Xeon).", "r²SCAN+SOC single point with independent-particle optics (5 atoms, 108 k-points, 13,500-point k-mesh for the optics, 140 bands): 8.7 min on 16 vCPUs (Intel Xeon).", "r²SCAN single point with independent-particle optics (5 atoms, 108 k-points, 13,500-point k-mesh for the optics, 70 bands): 76 s on 16 vCPUs (Intel Xeon).", "r²SCAN single point with independent-particle optics (5 atoms, 96 k-points, 48-point k-mesh for the optics, 70 bands, k·p interpolation between the k-points): 37 s on 4 vCPUs (Intel Xeon).", "Together these used 2.8 vCPU-hours."]}}